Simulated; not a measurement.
{"formula": "InAl4Sb5", "space_group": "Imm2", "property": "dielectric response", "method": {"name": "r²SCAN perturbation theory for the field, and r²SCAN+rVV10 finite displacements for the vibrations, at 0 K", "program": "dft", "known_error": "In our tests against measurements, in r²SCAN, electronic permittivities of main-group and closed-shell compounds were typically 4% too high (65 crystals), and static ones under 20 were 4% off (85, mostly measured at room temperature)."}, "notes": ["In our tests on crystals that have gaps under 1.5 eV and no Pb or Bi, the electronic permittivity was up to 40% off.", "The indices and the reflectance, at normal incidence, hold well below the gap and above the vibrations, and the polarisability is by Clausius and Mossotti's relation. A single permittivity is a mean over directions, and the single index and the reflectance follow from the mean electronic permittivity. The principal indices are listed lowest first, and the birefringence is their spread.", "Tensors have x along a and y in the plane of a and b, and a Born tensor is that of the atom at its site's listed position, with a row for each direction of the field. An element's sites are numbered in the structure's order.", "The listed frequencies are harmonic, at Γ and transverse, with each degenerate set given once. Stability away from Γ wasn't calculated.", "The static permittivity is for a cell that keeps its shape, so it leaves out any part from a piezoelectric strain.", "The values leave out spin–orbit coupling.", "The remaining notes are on the crystal's structure and ground state.", "The gap in r²SCAN+rVV10 is typically 20 to 30% too narrow, by our tests.", "With spin–orbit coupling a gap in r²SCAN+rVV10 is usually too narrow, so it needn't be nearer the real one than the gap without."], "caution": "Some of these results are doubtful; see the notes after them.", "values": {"static_permittivity": 12.3, "electronic_permittivity": 10.8, "ionic_permittivity": 1.47, "refractive_index": 3.29, "principal_refractive_indices": [3.286, 3.288, 3.296], "birefringence": 0.01, "reflectance_below_the_gap": 0.285, "electronic_polarisability_Å3_per_formula_unit": 55.2, "static_permittivity_tensor": [[12.3, 0, 0], [0, 12.3, 0], [0, 0, 12.3]], "electronic_permittivity_tensor": [[10.8, 0, 0], [0, 10.9, 0], [0, 0, 10.8]], "born_charges_e": [{"site": "In", "mean": 2.16, "tensor": [[2.16, 0, 0], [0, 2.11, 0], [0, 0, 2.2]]}, {"site": "Al1", "mean": 1.87, "tensor": [[1.85, 0, 0], [0, 1.87, -0.09], [0, -0.01, 1.89]]}, {"site": "Al2", "mean": 1.84, "tensor": [[1.86, 0, 0], [0, 1.88, -0.15], [0, 0.25, 1.8]]}, {"site": "Sb1", "mean": -1.97, "tensor": [[-1.81, 0, 0], [0, -2.12, 0], [0, 0, -1.97]]}, {"site": "Sb2", "mean": -1.89, "tensor": [[-1.97, 0, 0], [0, -1.84, 0.07], [0, 0.16, -1.86]]}, {"site": "Sb3", "mean": -1.92, "tensor": [[-1.91, 0, 0], [0, -1.9, 0.07], [0, 0, -1.95]]}], "infrared_active_frequencies_cm-1": [44, 63, 69, 70, 84, 91, 111, 113, 143, 147, 176, 179, 179, 289, 295, 298, 304, 311, 312, 314, 315, 317, 325], "permittivity_that_each_adds": [0.05, 0.0, 0.03, 0.03, 0.01, 0.0, 0.0, 0.0, 0.0, 0.0, 0.07, 0.09, 0.1, 0.0, 0.0, 0.0, 0.03, 0.36, 0.32, 0.06, 0.17, 0.14, 0.0], "other_optical_frequencies_cm-1": [54, 70, 288, 304], "highest_polar_longitudinal_frequency_cm-1": 330}, "structure": {"cell": {"a": 4.401, "b": 22.021, "c": 6.23}, "sites": [["In", "2a", 0, 0, 0], ["Al", "4d", 0, 0.2021, 0.0005], ["Al", "4d", 0, 0.3975, 0.9989], ["Sb", "2b", 0, 0.5, 0.2244], ["Sb", "4d", 0, 0.1053, 0.2564], ["Sb", "4d", 0, 0.3, 0.2548]], "relaxed_in": "r²SCAN+rVV10", "starting_structure": "a calculated one, made by putting other elements into a structure from the Materials Project or the Crystallography Open Database and relaxing it with the learned potential PET-OMat"}, "ground_state": {"method": "r²SCAN+rVV10", "program": "dft", "energy_above_hull_meV_per_atom": 3, "magnetic_order": "none"}, "notes_on_the_results": {"notes": ["The least direct gap is only 1.36 eV in r²SCAN, whose gaps are usually too narrow, so the electronic permittivity and the figures that follow from it may be too large. In our tests r²SCAN's ε∞ was 7% above measurement in GaAs, but 29% in Cu₂O, whose band edge has d states.", "Of the 1.47 that the ions add to the mean permittivity, 0.36 comes from the vibration at 311 cm⁻¹ (kinetic energy 82% Al and 18% Sb), 0.32 from that at 312 cm⁻¹ (85% Al and 15% Sb) and 0.17 from that at 315 cm⁻¹ (91% Al). The lowest vibration that adds 0.1 or more is at 179 cm⁻¹ (56% In and 42% Sb), and adds 0.10. The polar vibrations' mean frequency, weighted by what each adds and taken over inverse squares, is 209 cm⁻¹. That leaves out those under 69 cm⁻¹, which together add only 0.05.", "The lowest optical vibration's kinetic energy is 57% Sb and 38% In, and the highest one's 98% Al."]}, "run_times": {"this_property": ["r²SCAN+rVV10 finite-difference Γ-point phonons with their ground state (10 atoms, 80 k-points): 83 s on 16 vCPUs (AMD EPYC).", "r²SCAN DFPT permittivity and Born charges with their ground state (10 atoms, 80 k-points, 280-point k-mesh for the density and further k-points of its own for the field's response): 1.8 min on 16 vCPUs (AMD EPYC).", "Together these used 51 vCPU-minutes."]}}